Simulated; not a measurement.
{"reaction": "[Mo(OH)₄(H₂O)₂] + H⁺ + e⁻ ⇌ [Mo(OH)₃(H₂O)₃]", "what": "Reduction of Mo(IV) with only water's ligands, at a net charge of 0, to Mo(III), with a proton for each electron", "about": "An equilibrium in water at 25 °C and infinite dilution, of the sort that decides what wet etches, cleans and polishes dissolve and keep in solution. A complex here has one central atom, and is given in its lowest form found, with whatever number of bound waters that has. Ions and ligands are crossed to fill series, so many of these species would really precipitate, polymerise or react further, or form too slowly to be seen, and none of that is considered.", "series": ["Reduction of M(IV) with only water's ligands, at a net charge of 0, to M(III), with a proton for each electron", "Reduction of Mo(IV) with only water's ligands, at a net charge of q, to Mo(III), with a proton for each electron"], "method": {"solvent": "There are two models of the water, both inside a continuum. The fuller one gives each solute 12 explicit outer waters, beyond any that are bound to its centre. The other has no outer waters. The continuum has no hydrogen bonds, and hydrates small or highly charged ions too weakly, so without outer waters a reaction that neutralises charge is often too favourable by many powers of ten.", "structures": "The learned potential OrbMol-v2, with a cheap continuum and corrections from DFT, searched the number of bound waters, the donors, the protons' places, the shape and the conformation. The lowest forms were then relaxed in B3LYP-D4 by PySCF, in C-PCM water with SMD's radii, with def2-SVP on H to F, def2-TZVP on heavier atoms (less the main groups' f functions), and diffuse functions on N, chalcogens and halogens. They were ranked by their free energy in ωB97M-V, the main method, less 8 kJ/mol for each bound water, which is our estimate of its gain from outer waters. The lowest was given outer waters, as were any close second and any likely form with one or two more bound waters, which may last only among outer ones. The lowest of those was then taken, by that method and the potential's vibrations, or by DFT's own where those were in doubt. It's used in every method. The model with no outer waters uses the form from which that cluster was begun, which needn't be its own lowest. Except under its clusters, a species is described below as it is with no outer waters.", "outer_waters": "The learned potential searched about 250 arrangements of the outer waters on that form, and B3LYP-D4 relaxed the whole of the likeliest cluster in which the solute keeps its protons and ligands. Its vibrations are from one-sided differences of DFT's forces, less the potential's estimate of their anharmonic error. A solute X has the chemical potential of X(H₂O)₁₂, less that of (H₂O)₁₂ at a twelfth of the liquid's concentration. One minimum so stands for the liquid's many arrangements. Bound waters may come off as it relaxes, which leaves more than 12 outer ones, and those further ones are subtracted at water's own chemical potential. The solute's conformation isn't searched again among the waters, so it may keep an inner hydrogen bond that they would really open. A free ligand, or an ion with only water's ligands, usually has the mean of two or three independent searches. Any CCSD(T) value with outer waters is ωB97M-V's, plus what CCSD(T) changes in the reaction without them, in which each proton is for this counted as H₃O⁺ less H₂O. There is none if a species has another form among the waters.", "free_energies": "All methods share the terms for nuclear motion: a rigid rotor with B3LYP-D4's unscaled harmonic vibrations, from differences of its forces, with Grimme's free-rotor entropy for modes under about 100 cm⁻¹. Small imaginary wavenumbers, which waters' nearly free turns often give, count as real. The terms include the spin's multiplicity and the symmetry number, which for a complex and its clusters is that of its donors on the nearest ideal polyhedron, halved if it's chiral and its ligand isn't. A linear complex has the whole molecule's, if that is larger. Other forms, conformers and orbital degeneracy aren't counted. Solutes are at 1 mol/L, and water is the pure liquid.", "stand_ins": "So it searched again, with a closed-shell element standing in for the centre, for the outer waters of [Mo(OH)₄(H₂O)₂], and for the outer waters of [Mo(OH)₃(H₂O)₃]. DFT relaxed both results with the real element, and the second was taken if it was clearly lower or a new form.", "energies": "Final energies are single points by PySCF, in the def2-TZVPD basis with density fitting, in SMD's continuum of water at 25 °C, with SMD18's radii for Br and I and at least 2 Å for each metal. Elements past Kr have def2's scalar-relativistic core potentials, and there is no other relativity, no spin–orbit coupling and no counterpoise correction. The second continuum is C-PCM, with 1.2 times the van der Waals radii (1.32 Å for H, and at least 2.4 Å for metals) and no surface tensions. The values in a vacuum are on the same structures. There most ions with two or more negative charges don't bind their last electrons, which only the basis holds in. Open shells are unrestricted. Several fillings of the centre's open shell were tried where its levels lie close.", "water": "With outer waters, a water molecule's chemical potential is the step from (H₂O)₁₂ to (H₂O)₁₃, by the means of about 16 searches of each. Without them, it's that of one molecule in the continuum, at 55.34 mol/L.", "electrons": "The electron is at the standard hydrogen electrode, with H₂ gas at 1 bar calculated in the same method.", "properties": "Charges, spins and Wiberg's bond orders are of ωB97M-V's orbitals in SMD, in intrinsic atomic orbitals that are built on the free atoms' Hartree–Fock orbitals. The frontier levels are that calculation's too, where the lowest empty one is often a diffuse state, and the dipole is about the centre of mass.", "tests": "Of 464 species that were searched again with twice the starts, 13 came out over 14 kJ/mol lower with outer waters, which is 2.5 powers of ten in a constant, and 13 as much higher. The largest fall was 25 kJ/mol. Of 925 searches of outer waters on ions that had several, 1 ended over 25 kJ/mol above their middle one, or the lower of two. Such a stray is left out, but wouldn't be noticed in a complex with a ligand, which nearly always has only one. In 189 reactions with no outer waters, ωB97M-V/def2-QZVPPD was 2.9 kJ/mol from the main method on average (4.2% of their free energies' mean size). In 189 reactions with no outer waters, ωB97M-V by Psi4 was 0.9 kJ/mol from the main method on average (1.3% of their free energies' mean size).", "runs": "The runs below include those on rival forms, whose warnings needn't apply to the forms that are used."}, "results": [{"model": "with 12 outer waters", "equation": "[Mo(OH)₄(H₂O)₂] + H⁺ + e⁻ ⇌ [Mo(OH)₃(H₂O)₃]", "known_error": "Against 76 potentials that were measured, or follow from measured constants, ωB97M-V's values with 12 outer waters were 0.20 V off on average (34% of their mean size), with a mean error of +0.12. The other methods' average misses were: PBE0-D3(BJ) 0.19, r²SCAN-D4 0.31, CCSD(T) 0.08 (on 12). Between like-charged cases that differ only in the ion or the ligand, the 104 changes were off by 35% of their measured mean size, and 96% of the 83 of 0.2 V or more had the right sign. Within one oxidation state, the 46 changes were off by 14% of their measured mean size, and 100% of the 35 of 0.2 V or more had the right sign. The check of ωB97M-V, whose marks were 0.3 V, 50% and 85%, was passed. For the 4 with this case's charges, the mean error was +0.08. For the 47 with only water's ligands, the mean error was +0.14, with a standard deviation of 0.27. Too few have this ion to give an error for those.", "scatter": "Independent searches of one solute's outer waters scatter by about 6 kJ/mol, which here is a standard deviation of about 0.05 in the value.", "standard potential against the hydrogen electrode, in V": {"ωB97M-V": -0.07, "PBE0-D3(BJ)": -0.11, "r²SCAN-D4": -0.42}, "agreement": "The 3 methods agree in sign, and span 0.35. They share the structures and the model of the water, whose errors aren't in that spread."}, {"model": "with no outer waters", "equation": "[Mo(OH)₄(H₂O)₂] + H⁺ + e⁻ ⇌ [Mo(OH)₃(H₂O)₃]", "known_error": "Against 76 potentials that were measured, or follow from measured constants, ωB97M-V's values with no outer waters were 0.47 V off on average (83% of their mean size), with a mean error of +0.43. The other methods' average misses were: PBE0-D3(BJ) 0.36, r²SCAN-D4 0.27, LC-ωPBE-D3(BJ) 0.44, CCSD(T) 0.29 (on 12). Between like-charged cases that differ only in the ion or the ligand, the 104 changes were off by 29% of their measured mean size, and 99% of the 83 of 0.2 V or more had the right sign. Within one oxidation state, the 46 changes were off by 18% of their measured mean size, and 100% of the 35 of 0.2 V or more had the right sign. The check of ωB97M-V, whose marks were 0.3 V, 50% and 85%, was missed. For the 4 with this case's charges, the mean error was +0.25. For the 47 with only water's ligands, the mean error was +0.43, with a standard deviation of 0.37. Too few have this ion to give an error for those.", "standard potential against the hydrogen electrode, in V": {"ωB97M-V": -0.39, "PBE0-D3(BJ)": -0.5, "r²SCAN-D4": -0.78, "LC-ωPBE-D3(BJ)": -0.35}, "agreement": "The 4 methods agree in sign, and span 0.43, or 110% of ωB97M-V's value. They share the structures and the model of the water, whose errors aren't in that spread.", "in_another_continuum": {"ωB97M-V in C-PCM": -0.53}}], "change_per_unit_of_pH_V": -0.059, "free_energy's_parts_kJ_per_mol, with H₂ as the reductant": {"ωB97M-V energy in a vacuum": 114.1, "ωB97M-V SMD solvation": -95.3, "B3LYP-D4 nuclear motion, with spin and symmetry": 19.2, "total with no outer waters": 38.0, "ωB97M-V change to the model with outer waters": -31.0, "total with 12 outer waters": 7.0}, "species": [{"species": "[Mo(OH)₄(H₂O)₂]", "spin": "triplet", "spins_tried": ["triplet", "singlet"], "ωB97M-V_⟨S²⟩": 2.008, "coordination_number": 6, "shape": "distorted octahedral", "opposite_each_other": ["H₂O and OH", "H₂O and OH", "OH and OH"], "bonds_to_the_centre": [{"donor": "OH", "B3LYP-D4_lengths_Å": [1.922, 1.964, 1.965, 2.004], "ωB97M-V_bond_orders": [0.83, 0.73, 0.72, 0.67]}, {"donor": "H₂O", "B3LYP-D4_lengths_Å": [2.243, 2.336], "ωB97M-V_bond_orders": [0.25, 0.21]}], "ωB97M-V_charges_e": {"Mo": 1.69, "OH, on average": -0.5, "H₂O, on average": 0.15}, "ωB97M-V_spin_on_the_centre": 1.86, "most_positive_proton": {"on": "O", "ωB97M-V_charge_e": 0.439, "B3LYP-D4_bond_length_Å": 0.972}, "ωB97M-V_levels_eV": {"highest filled": -8.142, "lowest empty": 0.595}, "ωB97M-V_dipole_D": 12.81, "ωB97M-V_SMD_solvation_energy_kJ_per_mol": -195.0, "B3LYP-D4_zero_point_energy_kJ_per_mol": 265.1, "symmetry_number": 2, "searched": {"relaxations by the learned potential": 660, "constitutions ranked by DFT": 36, "forms that DFT began to relax": 19}, "other_forms": [{"form": "[Mo(OH)₄(H₂O)]", "spin": "triplet", "shape": "trigonal bipyramidal", "donors": {"OH": 4, "H₂O": 1}, "free_energy_above_it_with_no_outer_waters_kJ_per_mol": {"ωB97M-V": -6.7, "PBE0-D3(BJ)": -12.8, "r²SCAN-D4": -6.5, "LC-ωPBE-D3(BJ)": -9.7}}, {"form": "[MoO(OH)₂(H₂O)₂]", "spin": "singlet", "shape": "square pyramidal", "donors": {"H₂O": 2, "OH": 2, "O": 1}, "free_energy_above_it_with_no_outer_waters_kJ_per_mol": {"ωB97M-V": 14.5, "PBE0-D3(BJ)": 26.6, "r²SCAN-D4": 43.4, "LC-ωPBE-D3(BJ)": 31.9}}], "B3LYP-D4_harmonic_wavenumbers_cm⁻¹": "84 103 124 136 146 159 176 191 204 210 216 238 263 330 341 373 395 407 442 530 537 568 575 619 632 744 752 762 769 1553 1581 3735 3739 3747 3761 3764 3782 3807 3830", "B3LYP-D4_atoms_Å": "Mo 0.000 0.000 0.000; O -1.869 -0.022 -0.608; O -0.558 0.241 1.910; O -0.421 2.254 -0.448; O 1.720 0.852 0.416; O 0.388 -1.871 0.209; O 0.640 -0.249 -2.135; H -1.994 -0.135 -1.564; H -1.461 -0.064 2.089; H -1.096 2.422 -1.125; H 0.358 2.774 -0.704; H 2.335 0.946 -0.329; H 0.221 -2.227 1.099; H 0.783 0.571 -2.636; H 1.438 -0.786 -2.278", "forms_compared_with_outer_waters": {"about": "Each is from its own search, and as DFT left it. Their free energies are by ωB97M-V and the learned potential's vibrations, and are unsure by about 10 kJ/mol. ", "forms": [{"form": "[Mo(OH)₄(H₂O)₂]", "spin": "triplet", "shape": "octahedral", "donors": {"OH": 4, "H₂O": 2}, "free_energy_kJ_per_mol": 0}, {"form": "[Mo(OH)₄(H₂O)]", "spin": "triplet", "shape": "trigonal bipyramidal", "donors": {"OH": 4, "H₂O": 1}, "free_energy_kJ_per_mol": 23}]}, "its_clusters_with_outer_waters": [{"hydrogen_bonds_given_to_the_outer_waters": 7, "hydrogen_bonds_taken_from_them": 7, "ωB97M-V_charge_on_them_e": -0.03, "B3LYP-D4_bonds_to_the_centre_Å": {"OH": [1.901, 1.989, 1.991, 2.037], "H₂O": [2.216, 2.295]}, "ωB97M-V_chemical_potential_less_that_with_no_outer_waters_kJ_per_mol": -21.1}, {"hydrogen_bonds_given_to_the_outer_waters": 7, "hydrogen_bonds_taken_from_them": 6, "ωB97M-V_charge_on_them_e": 0.01, "B3LYP-D4_bonds_to_the_centre_Å": {"OH": [1.936, 1.955, 1.976, 2.065], "H₂O": [2.17, 2.289]}, "ωB97M-V_chemical_potential_less_that_with_no_outer_waters_kJ_per_mol": -24.9}], "the_first_cluster's_B3LYP-D4_atoms_Å": "Mo 0.000 0.000 0.000; O -1.735 -0.022 -0.974; O -0.554 -0.439 1.764; O -0.474 2.148 0.268; O 1.874 0.578 0.340; O 0.378 -1.979 -0.301; O 0.763 0.284 -2.146; H -1.897 -0.852 -1.471; H -1.042 0.245 2.295; H -1.147 2.458 -0.382; H 0.323 2.711 0.095; H 2.574 0.084 -0.128; H 0.379 -2.495 0.520; H 0.661 1.220 -2.484; H 1.734 0.095 -2.161; O -1.631 -2.672 -2.057; H -1.167 -2.436 -2.887; H -0.919 -2.580 -1.378; O -2.113 2.463 -1.918; H -2.144 1.485 -1.748; H -3.031 2.766 -1.976; O 0.435 2.811 -2.923; H 0.536 2.993 -3.887; H -0.524 2.872 -2.719; O 0.127 -1.676 -4.009; H 0.047 -1.360 -4.921; H 0.293 -0.878 -3.456; O 2.003 -2.941 -2.220; H 1.487 -2.703 -3.014; H 1.411 -2.648 -1.474; O 1.888 3.223 -0.547; H 2.118 2.294 -0.314; H 1.537 3.166 -1.462; O 3.323 -0.603 -1.850; H 3.013 -1.526 -2.046; H 4.059 -0.428 -2.455; O -0.156 3.370 3.268; H 0.652 2.849 3.034; H -0.236 4.030 2.562; O -3.631 1.002 0.784; H -2.994 0.599 0.146; H -3.995 1.767 0.314; O -2.101 1.386 3.094; H -2.663 1.444 2.289; H -1.504 2.170 3.091; O 2.073 1.844 2.737; H 2.065 1.378 1.862; H 2.879 2.381 2.730; O 0.743 3.307 -5.616; H 0.657 2.497 -6.144; H 1.626 3.644 -5.835"}, {"species": "[Mo(OH)₃(H₂O)₃]", "spin": "quartet", "spins_tried": ["quartet"], "ωB97M-V_⟨S²⟩": 3.759, "coordination_number": 6, "shape": "octahedral", "opposite_each_other": ["H₂O and OH", "H₂O and OH", "H₂O and OH"], "bonds_to_the_centre": [{"donor": "OH", "B3LYP-D4_lengths_Å": [2.047, 2.047, 2.048], "ωB97M-V_bond_orders": [0.6, 0.6, 0.6]}, {"donor": "H₂O", "B3LYP-D4_lengths_Å": [2.26, 2.261, 2.262], "ωB97M-V_bond_orders": [0.25, 0.25, 0.24]}], "ωB97M-V_charges_e": {"Mo": 1.42, "H₂O, on average": 0.15, "OH, on average": -0.62}, "ωB97M-V_spin_on_the_centre": 2.79, "most_positive_proton": {"on": "O", "ωB97M-V_charge_e": 0.435, "B3LYP-D4_bond_length_Å": 0.971}, "ωB97M-V_levels_eV": {"highest filled": -7.239, "lowest empty": 0.509}, "ωB97M-V_dipole_D": 20.66, "ωB97M-V_SMD_solvation_energy_kJ_per_mol": -290.3, "B3LYP-D4_zero_point_energy_kJ_per_mol": 289.3, "symmetry_number": 3, "searched": {"relaxations by the learned potential": 264, "constitutions ranked by DFT": 11, "forms that DFT began to relax": 6}, "B3LYP-D4_harmonic_wavenumbers_cm⁻¹": "70i 77 106 109 109 131 140 141 141 166 170 176 184 186 189 314 316 318 398 402 407 481 482 529 567 570 581 714 719 723 1574 1575 1576 3738 3739 3739 3789 3790 3791 3814 3814 3815", "B3LYP-D4_atoms_Å": "Mo 0.000 0.000 0.000; O -0.131 -1.528 -1.660; O -2.004 0.366 -0.204; O 2.188 -0.497 0.278; O 0.212 1.345 1.530; O -0.548 -1.594 1.509; O 0.509 1.373 -1.430; H 2.545 -0.293 1.158; H 0.389 -1.318 -2.455; H 1.465 1.519 -1.484; H -2.383 -0.060 -0.986; H -1.447 -1.951 1.420; H -0.090 0.993 2.380; H 2.462 -1.410 0.089; H 0.092 -2.446 -1.436; H 0.038 -2.367 1.566", "its_clusters_with_outer_waters": [{"hydrogen_bonds_given_to_the_outer_waters": 9, "hydrogen_bonds_taken_from_them": 6, "ωB97M-V_charge_on_them_e": 0.0, "B3LYP-D4_bonds_to_the_centre_Å": {"OH": [2.067, 2.078, 2.079], "H₂O": [2.202, 2.238, 2.245]}, "ωB97M-V_chemical_potential_less_that_with_no_outer_waters_kJ_per_mol": -46.2}, {"hydrogen_bonds_given_to_the_outer_waters": 8, "hydrogen_bonds_taken_from_them": 6, "ωB97M-V_charge_on_them_e": -0.09, "B3LYP-D4_bonds_to_the_centre_Å": {"OH": [2.076, 2.081, 2.085], "H₂O": [2.208, 2.209, 2.229]}, "ωB97M-V_chemical_potential_less_that_with_no_outer_waters_kJ_per_mol": -55.2}, {"hydrogen_bonds_given_to_the_outer_waters": 9, "hydrogen_bonds_taken_from_them": 6, "ωB97M-V_charge_on_them_e": -0.07, "B3LYP-D4_bonds_to_the_centre_Å": {"OH": [2.082, 2.084, 2.085], "H₂O": [2.202, 2.207, 2.227]}, "ωB97M-V_chemical_potential_less_that_with_no_outer_waters_kJ_per_mol": -60.7}], "the_first_cluster's_B3LYP-D4_atoms_Å": "Mo 0.000 0.000 0.000; O 0.008 -1.343 -1.799; O -1.861 0.693 -0.576; O 2.004 -0.802 0.592; O 0.062 1.185 1.706; O -1.029 -1.665 1.007; O 0.927 1.485 -1.121; H 2.018 -1.116 1.535; H 0.345 -0.825 -2.582; H 1.838 1.654 -0.840; H -2.325 0.039 -1.126; H -1.641 -1.431 1.749; H -0.015 0.680 2.537; H 2.721 -0.111 0.511; H 0.634 -2.096 -1.655; H -0.499 -2.460 1.280; O 0.851 0.496 -3.538; H 1.747 0.382 -3.888; H 0.961 0.984 -2.657; O 2.219 2.727 1.944; H 1.870 3.565 1.571; H 1.428 2.112 1.889; O -3.370 1.370 1.463; H -2.876 2.153 1.780; H -2.838 1.095 0.648; O -0.255 -0.360 4.137; H -0.290 0.062 5.008; H -1.190 -0.527 3.867; O -1.358 3.353 2.012; H -0.810 2.504 1.916; H -1.332 3.565 2.957; O 0.688 4.879 0.897; H 0.737 5.733 1.352; H -0.105 4.431 1.281; O 1.823 -1.778 3.102; H 2.576 -1.801 3.711; H 1.101 -1.284 3.567; O 3.744 1.210 0.359; H 4.640 1.104 0.710; H 3.283 1.856 0.965; O -2.669 -0.730 2.954; H -3.451 -1.213 3.258; H -3.001 0.079 2.462; O -2.724 -1.786 -2.177; H -3.035 -2.332 -1.440; H -1.748 -1.758 -2.067; O 1.815 -3.126 -0.835; H 2.150 -2.325 -0.368; H 2.574 -3.512 -1.297; O 0.560 -3.763 1.624; H 1.114 -3.219 2.227; H 1.047 -3.754 0.773"}], "run_times": ["a search by a learned potential (OrbMol-v2, with a cheap continuum), with single points by B3LYP-D4 in C-PCM water in PySCF, 4 runs (3 to 16 atoms): 18 to 249 s each on 8 vCPUs (AMD EPYC, Intel Xeon).", "relaxation of the likeliest forms by B3LYP-D4 in C-PCM water, in PySCF, 5 runs (15 to 16 atoms): 93 to 489 s each on 8 vCPUs (AMD EPYC, Intel Xeon).", "a search by a learned potential (OrbMol-v2, with a cheap continuum), with single points and forces by B3LYP-D4 in C-PCM water in PySCF, 4 runs (15 to 16 atoms): 184 to 299 s each on 8 vCPUs (AMD EPYC, Intel Xeon).", "relaxation of the likeliest forms by B3LYP-D4 in C-PCM water, in PySCF (3 atoms): 17 s on 4 vCPUs (AMD EPYC).", "vibrations by B3LYP-D4 in C-PCM water, in PySCF, 3 runs (2 to 12 atoms): 5 to 328 s each on 4 vCPUs (AMD EPYC, Intel Xeon).", "def2-TZVPD single points in PySCF, in four functionals in SMD water, and in ωB97M-V also in C-PCM and a vacuum, 11 runs (2 to 16 atoms): 5 to 513 s each on 4 vCPUs (AMD EPYC).", "vibrations by B3LYP-D4 in C-PCM water, in PySCF, 3 runs (12 to 16 atoms): 169 to 288 s each on 16 vCPUs (AMD EPYC, Intel Xeon).", "a search of outer waters by a learned potential (OrbMol-v2, with a cheap continuum), 7 runs (48 to 52 atoms): 441 to 1,125 s each on 32 vCPUs (AMD EPYC, Intel Xeon).", "relaxation with outer waters by B3LYP-D4 in C-PCM water, in PySCF, 14 runs (48 to 52 atoms): 707 to 2,846 s each on 16 vCPUs (AMD EPYC, Intel Xeon).", "a search of outer waters by a learned potential (OrbMol-v2, with a cheap continuum), with a closed-shell stand-in for the centre, 7 runs (48 to 52 atoms): 566 to 1,731 s each on 32 vCPUs (AMD EPYC, Intel Xeon).", "def2-TZVPD single points in PySCF, in three functionals in SMD water, 7 runs (48 to 52 atoms): 1,002 to 1,619 s each on 16 vCPUs (AMD EPYC, Intel Xeon).", "vibrations with outer waters by B3LYP-D4 in C-PCM water, in PySCF, 15 runs (51 to 52 atoms): 1,315 to 2,353 s each on 32 vCPUs (AMD EPYC, Intel Xeon).", "relaxation by B3LYP-D4 in C-PCM water, in PySCF (2 atoms): 17 s on 4 vCPUs (AMD EPYC)."]}